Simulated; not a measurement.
{"formula": "Ni3PtSi4", "space_group": "P2_1/m", "property": "vacancy", "of": {"defect": "Ni vacancy", "site": ["Ni", "2e", 0.5063, 0.25, 0.9011], "charge": 0}, "method": {"name": "r²SCAN supercell, relaxed in a fixed cell", "program": "dft", "known_error": "In 25 pure metals the vacancy's energy was 0.3 eV from the measured one on average and up to 1.1 eV off; no alloy or metallic compound was checked, and of magnetic compounds only two oxides, whose O vacancies were 0.3 and 0.9 eV too high."}, "notes": ["It is in a supercell of 96 atoms that repeats every 10.4 Å.", "In the compound the chemical potential of Ni is at most its element's, and wherever it is lower, the vacancy costs less by as much.", "An element's sites are numbered in the order in which the structure lists them.", "The values leave out spin–orbit coupling."], "values": {"formation_energy_with_its_atom_put_in_its_element_eV": 1.65, "the_same_with_no_atom_moved_eV": 1.9, "element_as": "ferromagnetic fcc Ni (space group Fm-3m)", "change_of_net_moment_muB": 0.0}, "structure": {"cell": {"a": 5.217, "b": 3.423, "c": 11.401, "beta": 90.28}, "sites": [["Ni", "2e", 0.0028, 0.25, 0.3506], ["Ni", "2e", 0.5063, 0.25, 0.9011], ["Ni", "2e", 0.5065, 0.25, 0.4096], ["Pt", "2e", 0.0048, 0.25, 0.8423], ["Si", "2e", 0.1781, 0.25, 0.5401], ["Si", "2e", 0.2009, 0.25, 0.0415], ["Si", "2e", 0.6632, 0.25, 0.219], ["Si", "2e", 0.676, 0.25, 0.6957]], "relaxed_in": "r²SCAN", "starting_structure": "an ordered model of a disordered alloy, made by putting other elements into a structure from the Materials Project or the Crystallography Open Database and relaxing it with the learned potential PET-OMat"}, "ground_state": {"method": "r²SCAN", "program": "dft", "energy_above_hull_meV_per_atom": 6, "magnetic_order": "none"}, "notes_on_the_results": {"notes": ["Of the sites that DFT relaxed, the cheapest is Ni2.", "Relaxing moves the nearest atoms: 6 Si by 0.04 to 0.20 Å inwards; 2 Pt by 0.05 Å inwards on average.", "A learned potential (PET-OMat) gave DFT its first guesses, and found no other low minimum by pushing the atoms around this vacancy. Also relaxed: Ni3, 0.29 eV higher (its largest move is Si's 0.23 Å); Ni1, 0.35 eV higher (its largest move is Si's 0.16 Å). That comparison is only on the relaxation's coarser k-points."]}, "run_times": {"this_property": ["The learned potential PET-OMat, relaxations of a supercell with a vacancy (95 atoms, 3 defect positions): 43 s on 16 vCPUs (Intel Xeon).", "r²SCAN relaxation in a fixed cell, 4 runs (3×3×3 k-mesh): from 2.1 min (96 atoms, 5 steps) to 2.8 min (95 atoms, 5 steps) on 16 vCPUs (AMD EPYC), summing to 9.3 min.", "r²SCAN single point, 11 runs: from 24 s (16 atoms, 720 k-points) to 5.4 min (95 atoms, 120 k-points) on 16 vCPUs (AMD EPYC), summing to 30 min.", "r²SCAN single point (16 atoms, 162 k-points): 18 s on 4 vCPUs (AMD EPYC).", "Together these used 11 vCPU-hours.", "Its runs, timed or not, include those on the perfect crystal, but not any shared ones behind its element's energy."]}}